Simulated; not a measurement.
{"formula": "Na2Bi(CO3)(PO4)", "space_group": "P2_1/m", "property": "Bader charges", "method": {"name": "r²SCAN, with Bader's analysis of the density", "program": "our DFT code", "known_error": "In our tests on over 100 crystals, our DFT code's and VASP's mean charges of an element differed by 0.01 e in the median, and by about 0.3 e at most, in perchlorates, where our DFT code's match a calculation with all the electrons."}, "notes": ["Sites are numbered by element in the order of the structure's list, and are given only where an element's atoms differ by 0.05 e or more.", "A Bader charge is not an oxidation state: in a salt it's usually smaller, and in an alloy it also counts how the atoms share the space.", "Our own script averages the atoms' charges, and gives any maximum of the density on a bond between two like atoms of a non-metal or metalloid to those atoms.", "The values leave out spin–orbit coupling.", "The remaining notes are on the crystal's structure and ground state.", "With spin–orbit coupling a gap in r²SCAN is usually too narrow, so it needn't be nearer the real one than the gap without."], "values": {"mean_charges_e": {"Na": 0.9, "Bi": 2.03, "C": 2.35, "P": 3.85, "O": -1.43}, "charges_of_unlike_sites_e": {"O1": -1.26, "O2": -1.34, "O3": -1.59, "O4": -1.29, "O5": -1.52, "O6": -1.53}, "mean_basin_volumes_Å3": {"Na": 8.9, "Bi": 18.7, "C": 3.5, "P": 2.9, "O": 16.8}}, "structure": {"cell": {"a": 5.303, "b": 6.898, "c": 9.351, "beta": 90.54}, "sites": [["Na", "4f", 0.2607, 0.012, 0.2087], ["Bi", "2e", 0.1958, 0.25, 0.6107], ["C", "2e", 0.2386, 0.25, 0.9035], ["P", "2e", 0.7375, 0.25, 0.3958], ["O", "2e", 0.0241, 0.25, 0.8314], ["O", "2e", 0.2484, 0.25, 0.0361], ["O", "2e", 0.4604, 0.25, 0.3536], ["O", "2e", 0.4392, 0.25, 0.8225], ["O", "2e", 0.7616, 0.25, 0.5636], ["O", "4f", 0.1187, 0.5712, 0.6608]], "relaxed_in": "r²SCAN", "starting_structure": "a calculated one from the Materials Project"}, "ground_state": {"method": "r²SCAN", "program": "our DFT code", "energy_above_hull_meV_per_atom": 12, "magnetic_order": "none"}, "notes_on_the_results": {"notes": ["The basins leave out 6% of the cell, where the density is under 0.001 electrons per bohr³.", "The remaining notes are on the crystal's structure and ground state.", "Without spin–orbit coupling, a wide gap in r²SCAN of an oxide of Bi is typically within about 10% of the measured edge of absorption."]}, "run_times": {"this_property": ["Our DFT code, r²SCAN single point with Bader charges (24 atoms, 120 k-points): 14 s on 16 vCPUs (AMD EPYC)."]}}